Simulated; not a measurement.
{"formula": "Sb2OTe2", "space_group": "C2/m", "property": "electric field gradients and quadrupole couplings", "method": {"name": "r²SCAN+rVV10", "program": "dft", "known_error": "In our tests on 74 crystals, 83 quadrupole couplings of various elements lay typically 10% from the measured ones, and within 25% four times in five, though small ones can be far off."}, "notes": ["The gradients are for atoms at rest. Vzz is the tensor's principal value of largest size. A coupling is the size of eQVzz/h, for the isotope's tabulated quadrupole moment Q (Stone, IAEA, INDC(NDS)-0833, 2021). A site's number counts its element's sites in the structure's order.", "Spin–orbit coupling is left out, which can move the gradients at and beside Sb and Te. In our tests it moved some heavy elements' by next to nothing, and Bi's in Bi₂Se₃ by over half.", "The remaining notes are on the crystal's structure and ground state.", "The ground state's two gaps alone don't show whether spin–orbit coupling has inverted the bands.", "Without spin–orbit coupling, a narrow gap in r²SCAN+rVV10 of a compound of Sb, Te, Hg or Tl can be too wide as well as too narrow."], "caution": "Some of these results are doubtful; see the notes after them.", "values": {"sites": {"Sb1": {"Vzz_1e21_V_per_m2": -12.7, "asymmetry": 0.24, "Vzz_axis": "towards a neighbouring Te", "isotope": "121Sb", "quadrupole_coupling_size_MHz": 167, "highest_NQR_line_MHz": 49.5}, "Sb2": {"Vzz_1e21_V_per_m2": -29.7, "asymmetry": 0.87, "Vzz_axis": "at 46° to its shortest bond (to O)", "isotope": "121Sb", "quadrupole_coupling_size_MHz": 390, "highest_NQR_line_MHz": 105}, "O": {"Vzz_1e21_V_per_m2": -8.52, "asymmetry": 0.29, "isotope": "17O", "quadrupole_coupling_size_MHz": 5.27, "highest_NQR_line_MHz": 1.56}, "Te1": {"Vzz_1e21_V_per_m2": 38.0, "asymmetry": 0.28}, "Te2": {"Vzz_1e21_V_per_m2": 16.1, "asymmetry": 0.06}}}, "structure": {"cell": {"a": 12.039, "b": 4.227, "c": 11.207, "beta": 103.61}, "sites": [["Sb", "4i", 0.1138, 0, 0.3781], ["Sb", "4i", 0.2087, 0, 0.8801], ["O", "4i", 0.2591, 0, 0.0641], ["Te", "4i", 0.351, 0, 0.4078], ["Te", "4i", 0.4268, 0, 0.8213]], "relaxed_in": "r²SCAN+rVV10", "starting_structure": "a guess, made by putting other elements into another crystal's structure, and relaxing or resizing it with learned potentials"}, "ground_state": {"method": "r²SCAN+rVV10", "program": "dft", "energy_above_hull_meV_per_atom": 50, "magnetic_order": "none"}, "notes_on_the_results": {"notes": ["By Löwdin's projections, Sb1's p orbital along the axis of Vzz holds 0.96 electrons, and the two across it 0.89 each on average; Sb2's p orbital along the axis of Vzz holds 0.92 electrons, and the two across it 0.62 each on average. These counts move charge from anions to cations, so they compare only between sites with like neighbours, and to about 0.03 electron. In our tests such counts followed large changes of a gradient, but not always those of about 10%.", "Where the asymmetry is near 1, Vzz's sign and axis say little."]}, "run_times": {"this_property": ["r²SCAN+rVV10 single point with electric field gradients (10 atoms, 150 k-points): 13 s on 16 vCPUs (AMD EPYC).", "r²SCAN+rVV10 single point (10 atoms, 150 k-points): 13 s on 16 vCPUs (AMD EPYC).", "Together these used 6.9 vCPU-minutes."]}}